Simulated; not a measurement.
{"material": "amorphous Zn₇₆Ga₉Sn₈Al₇ oxide", "family": "amorphous oxide semiconductors", "design": {"base": "Zn", "second": "Ga", "second_percent": 9, "third": "Sn", "third_percent": 8, "fourth": "Al", "fourth_percent": 7}, "nominal_atomic_percent": {"Al": 3.24, "Ga": 4.17, "O": 53.7, "Sn": 3.7, "Zn": 35.19}, "method": "The learned potential PET-MAD-S 1.6 cooled 6 melts of about 100 atoms (starting temperature 2400 to 2600 K) at 52 to 170 K/ps, with its pressure corrected to DFT's, to 45% of their starting temperature, and then to 300 K in a few ps. r²SCAN+rVV10 then relaxed each glass's atoms and volume at 0 K. Springs kept the hot anions from pairing. So fast a quench leaves more disorder than a real glass has, and the composition may really crystallise or unmix. VASP then calculated the cells in r²SCAN+rVV10 at one k-point, without spin. A cell counts as relaxed if no force is over 0.15 eV/Å. A learned potential proposes how the ions follow a strain or a field, and directions in which it slides are pinned. That can leave one cell's modulus a fifth too high. The moduli are Voigt's averages, an upper bound. Neighbours are counted within 1.32 times the cation's usual distance to its three nearest anions, and their means are over the cations. The mean bond length averages each kind of bond's median. The formation energy is from the elements' crystals and molecules, whose runs had their own cutoff and k-meshes, with no correction. The electrons' responses are plain r²SCAN's. ε∞ is from our DFT code, by perturbation theory on a 3×3×3 mesh, with the cells as VASP had relaxed them. The ions' part of κ is VASP's, with Born charges from a finite field at one k-point. The spectrum is VASP's, of independent electrons on a 3×3×3 mesh, with the empty bands raised by HSE06's shift. Tauc's line is fitted where α is 30,000 to 200,000 per cm, and no gap is given where it ends well below the cells' lowest transitions. The index is at 633 nm, from our DFT code's ε∞, with that spectrum's dispersion.", "check_against_measurements": {"summary": "Against measurements on dense films and bulk glasses of oxides and oxynitrides, this method's mean error, and its root-mean-square error in a change, were: density 1% low and 5% (45 cases); Young's modulus 18% low and 21% (29 cases); index 1% high and 3% (34 cases); dielectric constant κ 3% low and 37% (76 cases); Tauc gap 13% low and 23% (31 cases, and 1 with no value). Over amorphous materials of all sorts, they were 1% high and 2% for 50 bond lengths, and 1% high and 13% for 53 coordination numbers. No formation energy or thermal conductivity was compared. Those cases had ε∞ from VASP's finite field at one k-point, so the index and κ with our DFT code's ε∞ haven't been compared with measurements.", "properties": {"density": {"bar": "met", "least_change_taken_as_resolved": "12%"}, "Young's modulus": {"bar": "missed, with an error in a change of 21% (23% among films), against a bar of 11% and 64% for predicting no change", "least_change_taken_as_resolved": "26%"}, "refractive index": {"bar": "missed, with an error in a change of 4.1% among films, against a bar of 3.5% and 19% for predicting no change", "least_change_taken_as_resolved": "7%"}, "dielectric constant κ": {"bar": "missed, with an error in a change of 37% (45% among films), against a bar of 15% and 90% for predicting no change", "least_change_taken_as_resolved": "57%"}, "mean bond length": {"bar": "missed, with an error in a change of 2.7% among films, against a bar of 2% and 22% for predicting no change", "least_change_taken_as_resolved": "4%"}, "mean coordination number": {"bar": "missed, with an error in a change of 13% (15% among films), against a bar of 10% and 69% for predicting no change", "least_change_taken_as_resolved": "17%"}}}, "density_g_per_cm3": {"mean": 5.512, "standard_error": 0.042, "cells": 5}, "youngs_modulus_gpa": {"mean": 100.071, "standard_error": 3.137, "cells": 5}, "refractive_index": {"mean": 2.057, "standard_error": 0.006, "cells": 4}, "static_dielectric_constant": {"mean": 12.788, "standard_error": 0.314, "cells": 4}, "mean_coordination": {"mean": 4.381, "standard_error": 0.047, "cells": 5}, "mean_bond_length_angstrom": {"mean": 1.971, "standard_error": 0.002, "cells": 5}, "formation_energy_ev_per_atom": {"mean": -1.743, "standard_error": 0.014, "cells": 5}, "reuss_lower_bound_on_youngs_modulus_gpa": 92.576, "neighbours": {"Al": {"O": {"number": 4.267, "median_distance_angstrom": 1.776}}, "Ga": {"O": {"number": 4.476, "median_distance_angstrom": 1.889}}, "O": {"Al": {"number": 0.239, "median_distance_angstrom": 1.776}, "Ga": {"number": 0.351, "median_distance_angstrom": 1.889}, "Sn": {"number": 0.396, "median_distance_angstrom": 2.056}, "Zn": {"number": 2.791, "median_distance_angstrom": 1.986}}, "Sn": {"O": {"number": 5.579, "median_distance_angstrom": 2.056}}, "Zn": {"O": {"number": 4.25, "median_distance_angstrom": 1.986}}}, "notes_on_the_results": {"remarks": ["2 of the 6 melts showed Bragg peaks at first, and ended amorphous only when cooled again, faster.", "Cell 5 gave no relaxation. The relaxation stalled.", "HSE06's highest filled and lowest empty levels at Γ, which may be a defect's, lie 2.66, 2.80, 2.74, 2.54 eV apart in the cells. It puts the six levels on each side of the gap 1.27 eV further apart, on average, than r²SCAN does.", "No Tauc gap is given, since the fitted line ends below the cells' lowest transitions.", "The cells' own indices are 2.052, 2.068, 2.041, 2.066, and those cells' mean density is 5.505 g/cm³."]}, "run_times": ["r²SCAN response to a field in our DFT code, 4 runs (97 to 104 atoms): 25 to 29 s each on one H100."]}